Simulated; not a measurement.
{"formula": "V6C2N", "space_group": "P-31m", "property": "plasma frequency and Fermi velocity", "method": {"name": "r²SCAN", "program": "The DFT code and BoltzTraP2 26.3.1", "known_error": "In our tests on 28 metals, its plasma frequencies missed the measured ones by 13% in the median and were mostly too high, most of all in the magnets Fe and FeSn, at 1.7 and 2.6 times the measured."}, "notes": ["BoltzTraP2 interpolated the bands from 1834 irreducible k-points. The sums over the Fermi surface are at 300 K, without spin–orbit coupling. The plasma frequency is Drude's, unscreened. All electrons are taken to have one mean free path λ, which isn't calculated. Correlations that make electrons heavier are left out."], "values": {"plasma_frequency_eV": 3.26, "rms_fermi_velocity_1e5_m_per_s": 3.05, "resistivity_times_mean_free_path_1e-16_ohm_m2": 14.9, "lowest_plasma_frequency_eV": 2.86, "highest_plasma_frequency_eV": 3.93, "resistivity_times_mean_free_path_along_best_axis_1e-16_ohm_m2": 10.5, "resistivity_times_mean_free_path_along_worst_axis_1e-16_ohm_m2": 18.8}, "structure": {"cell": {"a": 4.961, "c": 4.477}, "sites": [["V", "6k", 0.3403, 0, 0.2589], ["C", "2c", "1/3", "2/3", 0], ["N", "1b", 0, 0, 0.5]], "relaxed_in": "r²SCAN", "starting_structure": "a calculated one, made by putting other elements into a structure from the Materials Project or the Crystallography Open Database and relaxing it with the learned potential PET-OMat"}, "ground_state": {"method": "r²SCAN", "program": "dft", "energy_above_hull_meV_per_atom": 0, "magnetic_order": "none"}, "notes_on_the_results": {"notes": ["The plasma frequency is 2.86 eV in the ab plane and 3.93 along c, with a root mean square of 3.26. On their own k-mesh, these sums have 0.46 states per eV and atom at the Fermi level.", "The resistivity times λ is 18.8 × 10⁻¹⁶ Ω m² in the ab plane and 10.5 along c, with a harmonic mean of 14.9."]}, "run_times": {"this_property": ["r²SCAN single point with band energies (9 atoms, 576 k-points, bands at 124 k-points): 13 s on 4 vCPUs (AMD EPYC).", "r²SCAN single point with band energies, 6 runs (9 atoms, 576 k-points): from 7 s (bands at 266 k-points) to 17 s (bands at 1,834 k-points) on 16 vCPUs (AMD EPYC), summing to 66 s.", "BoltzTraP2, band interpolation and Boltzmann transport, 4 runs (9 atoms, 7 bands): from 4 s (124 irreducible k-points) to 20 s (1,834 irreducible k-points) on 4 vCPUs (Intel Xeon), summing to 36 s.", "Together these used 21 vCPU-minutes."]}}